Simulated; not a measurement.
{"formula": "CaBi4S7", "space_group": "Cm", "property": "Seebeck coefficient against doping and temperature", "of": {"carriers": "electrons"}, "method": {"name": "Boltzmann equation at a constant relaxation time, on HSE06's bands with spin–orbit coupling, as our own script fitted them to its levels and r²SCAN's", "program": "The DFT code and BoltzTraP2 26.3.1", "known_error": "In our tests on 16 doped crystals with gaps under 1 eV in r²SCAN, it missed 66 measured coefficients by 20 μV/K in the median, and nine in ten by under 70. Our checks add no k-points between the lines that a note describes, so a value can occasionally be off by several times what they show, above all where many bands cross near an edge, as in a supercell."}, "notes": ["Each mass is that of one parabolic band with as many electrons and the same conductivity or Seebeck coefficient. Those are of the electrons alone, and count the undoped crystal's own among them.", "While one sign of carrier conducts, the coefficient depends on how the relaxation time changes with energy, and not on its length. The second set of values has scattering in proportion to the density of states, which in doped crystals missed measurements by more, nearly always falling short, and sometimes had the wrong sign.", "The highest power factor is sought among the dopings of 10¹⁷ to 10²¹ per cm³ that give the coefficient the carriers' own sign, and leave the Fermi level within 0.5 eV of the gap.", "Doping only moves the Fermi level in the static crystal's bands, which is crude at 10²¹ per cm³. Phonon drag and polarons are left out, and whether the crystal can be so doped or so heated isn't calculated.", "The remaining notes are on the crystal's structure and ground state.", "Without spin–orbit coupling, the gap in r²SCAN+rVV10 of a compound of Pb, Bi or Po can be far wider than the real one, as it is in PbTe and Bi₂Te₃.", "With spin–orbit coupling a gap in r²SCAN+rVV10 is usually too narrow, so it needn't be nearer the real one than the gap without."], "caution": "Some of these results are doubtful; see the notes after them.", "values": {"net_doping_per_cm3": [1e+18, 1e+19, 1e+20, 1e+21], "seebeck_coefficient_microvolt_per_K": {"300 K": [-388, -200, -54, null], "600 K": [-473, -277, -101, null], "900 K": [-510, -324, -140, null]}, "seebeck_coefficient_with_scattering_by_density_of_states_microvolt_per_K": {"300 K": [-337, -157, -31, null], "600 K": [-425, -232, -63, null], "900 K": [-467, -275, -91, null]}, "seebeck_coefficient_by_axis_microvolt_per_K": {"best conducting": {"300 K": [-398, -210, -57, null], "600 K": [-482, -286, -106, null], "900 K": [-520, -331, -144, null]}, "second": {"300 K": [-381, -192, -49, null], "600 K": [-463, -267, -92, null], "900 K": [-496, -312, -128, null]}, "third": {"300 K": [-323, -131, null, null], "600 K": [-403, -209, null, null], "900 K": [-411, -314, -216, null]}}, "conductivity_over_relaxation_time_1e18_per_ohm_m_s": {"300 K": [0.082, 0.8, 6.9, null], "600 K": [0.074, 0.73, 6.4, null], "900 K": [0.068, 0.65, 5.7, null]}, "conductivity_over_relaxation_time_by_axis_1e18_per_ohm_m_s": {"best conducting": {"300 K": [0.13, 1.4, 13, null], "600 K": [0.13, 1.3, 12, null], "900 K": [0.12, 1.2, 11, null]}, "second": {"300 K": [0.1, 0.96, 7.4, null], "600 K": [0.085, 0.83, 6.7, null], "900 K": [0.074, 0.7, 5.8, null]}, "third": {"300 K": [0.0098, 0.076, null, null], "600 K": [0.0051, 0.045, null, null], "900 K": [0.0039, 0.034, 0.24, null]}}, "undoped_seebeck_coefficient_microvolt_per_K": {"600 K": -392, "900 K": -331}, "undoped_seebeck_coefficient_with_scattering_by_density_of_states_microvolt_per_K": {"600 K": -646, "900 K": -526}, "undoped_seebeck_coefficient_by_axis_microvolt_per_K": {"best conducting": {"600 K": -582, "900 K": -449}, "second": {"600 K": -335, "900 K": -276}, "third": {"600 K": 655, "900 K": 466}}, "undoped_conductivity_over_relaxation_time_1e18_per_ohm_m_s": {"600 K": 0.00024, "900 K": 0.013}, "undoped_conductivity_over_relaxation_time_by_axis_1e18_per_ohm_m_s": {"best conducting": {"600 K": 0.00039, "900 K": 0.021}, "second": {"600 K": 0.00029, "900 K": 0.014}, "third": {"600 K": 5.4e-05, "900 K": 0.0022}}, "undoped_carriers_of_each_sign_per_cm3": {"600 K": 2300000000000000.0, "900 K": 1.5e+17}, "fermi_level_above_the_conduction_band_bottom_eV": {"300 K": [-0.05, 0.02, 0.16, null], "600 K": [-0.16, -0.03, 0.15, null], "900 K": [-0.29, -0.11, 0.12, null]}, "conductivity_mass_in_electron_masses": {"300 K": [0.35, 0.35, 0.41, null], "600 K": [0.38, 0.38, 0.44, null], "900 K": [0.43, 0.43, 0.49, null]}, "seebeck_mass_in_electron_masses": {"300 K": [0.44, 0.45, 0.39, null], "600 K": [0.43, 0.42, 0.39, null], "900 K": [0.41, 0.41, 0.4, null]}, "highest_power_factor_over_relaxation_time_1e10_W_per_m_K2_s": {"300 K": 3.5, "600 K": 7.7, "900 K": 11}, "doping_at_that_power_factor_per_cm3": {"300 K": 2e+19, "600 K": 4e+19, "900 K": 7e+19}, "seebeck_coefficient_at_that_power_factor_microvolt_per_K": {"300 K": -139, "600 K": -160, "900 K": -168}, "gap_of_these_bands_eV": 1.0}, "structure": {"cell": {"a": 13.419, "b": 3.987, "c": 11.855, "beta": 104.1}, "sites": [["Ca", "2a", 0, 0, 0], ["Bi", "2a", 0.1259, 0, 0.4453], ["Bi", "2a", 0.2505, 0, 0.8616], ["Bi", "2a", 0.425, 0, 0.5844], ["Bi", "2a", 0.767, 0, 0.1867], ["S", "2a", 0.0703, 0, 0.656], ["S", "2a", 0.1399, 0, 0.2152], ["S", "2a", 0.3804, 0, 0.072], ["S", "2a", 0.4801, 0, 0.3836], ["S", "2a", 0.6421, 0, 0.9705], ["S", "2a", 0.7868, 0, 0.4591], ["S", "2a", 0.8569, 0, 0.7868]], "relaxed_in": "r²SCAN+rVV10", "starting_structure": "a calculated one from the Alexandria database"}, "ground_state": {"method": "r²SCAN+rVV10", "program": "dft", "energy_above_hull_meV_per_atom": 24, "magnetic_order": "none"}, "notes_on_the_results": {"notes": ["The bands are r²SCAN's, corrected by a fit to HSE06's own levels at 39 k-points. Near the edges the fit misses a point that is left out of it by about 5 meV, on average.", "The bands have a gap of 1.00 eV, against a gap of 0.72 eV in r²SCAN with spin–orbit coupling.", "Within 0.3 eV of their bottom, the conduction bands have minima at a point near k = (0.96, 0, −0.31) (2 valleys, in one spin–orbit branch). Here k is in the reciprocal axes of the conventional cell. Valleys with a barrier of under 15 meV between them count as one. Where the coupling parts the spins, a valley that is named for a point may lie beside it. Where two bands cross, the interpolation can make the crossing look like a valley.", "The sums count the calculated bands' states within 1.2 eV of the band edges, with BoltzTraP2's limit on the Fermi function's argument (fd._FD_XMAX) set to 60. For the second set, our script finds the mean squared velocity at each energy in bins of 0.005 meV, on up to eight randomly shifted k-meshes.", "BoltzTraP2 interpolated the bands from 1,186 k-points that symmetry leaves distinct, and misses further points near the edges by about 1 meV. The crystal's lattice planes lie up to 11.5 Å apart, so each k-point near a band edge was put on a line of 16 across the zone, at right angles to those planes. As a check, the sums were repeated with lines of half as many, and with a Fourier series that is smoother from one line to the next, each time with other random shifts. That changes the given tables of Seebeck coefficients and conductivities by 3% or less, with a coefficient's size taken as at least 86 μV/K and at most 500. The values along an axis are null wherever it conducts under 2% as well as the best, since the fit's errors of a few meV can exceed the bands' own dispersion along it.", "The undoped crystal's own electrons and holes change the coefficient by 10 μV/K or more up to 10¹⁸ per cm³ at 900 K, and the second set's often at heavier doping and lower temperature too. Those values hang on the gap, and on giving electrons and holes the same relaxation time.", "The undoped values hang on the gap, and the coefficient above all on the assumption that electrons and holes have the same relaxation time. At 600 K they hold only for a perfect crystal, since a real one's defects can outnumber so few carriers. At 300 K so few carriers cross the gap that they aren't given.", "A Seebeck coefficient is also null where the Fermi level would lie over 0.5 eV beyond the gap, which wasn't calculated.", "The values without an axis are for grains of all orientations side by side. In so low a symmetry the axes are the conductivity's principal ones, which are found anew at each doping and temperature. It can conduct under 5% as well along the third as it does at best, so the coefficient there is of little use, and a few carriers of the other sign can set it."]}, "run_times": {"this_property": ["r²SCAN single point, 2 runs (12 atoms): 11 s (36 k-points) and 22 s (150 k-points) on 4 vCPUs (AMD EPYC).", "r²SCAN single point with band energies (12 atoms, 36 k-points, bands at 79 k-points): 13 s on 16 vCPUs (AMD EPYC).", "r²SCAN single point with band energies, 2 runs (12 atoms, 36 k-points): 17 s (bands at 21 k-points) and 18 s (bands at 10 k-points) on 4 vCPUs (AMD EPYC).", "r²SCAN+SOC single point with band energies, 8 runs (12 atoms, 36 k-points): from 8 s (bands at 9 k-points) to 66 s (bands at 72 k-points) on 16 vCPUs, summing to 3.8 min.", "Gaussian-process model of a hybrid's correction to the bands, 3 runs: 1 to 2 s each on 4 vCPUs (AMD EPYC), summing to 5 s.", "HSE06+SOC single point with band energies, 3 runs (12 atoms, 25 k-points, light settings): from 3.6 min (bands at 12 k-points) to 4.6 min (bands at 9 k-points) on 16 vCPUs (Intel Xeon), summing to 12 min.", "r²SCAN+SOC single point with band energies, 7 runs (12 atoms, 36 k-points): from 2.4 min to 3.7 min (both of those: bands at 125 k-points) on 16 vCPUs (Intel Xeon), summing to 19 min.", "BoltzTraP2, band interpolation and Boltzmann transport, 3 runs (12 atoms, 14 bands): from 36 s (638 irreducible k-points) to 75 s (1,186 irreducible k-points) on 4 vCPUs, summing to 3.1 min.", "BoltzTraP2, band interpolation and search for valleys (12 atoms, 14 bands, 316 irreducible k-points): 9 s on 4 vCPUs (Intel Xeon).", "Together these used 9.9 vCPU-hours."]}}